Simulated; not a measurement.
{"property": "segregation of a dopant, solute or vacancy to a planar fault", "host": "Cu", "host_structure": "fcc", "fault": "coherent twin boundary on (1 1 1)", "guest": "Hf on a site of Cu", "series": ["Guests on sites of Cu at the coherent twin boundary on (1 1 1) in fcc Cu"], "definition": "A segregation energy is that of the cell with the guest at a site, less that with it at the reference, 8.3 Å from the fault's middle. A negative one means that the fault binds the guest.", "method": "r²SCAN, with plane waves and PAW, in a fixed periodic cell of 192 sites, in which the faults lie 17 Å apart and the guest 8.8 Å from its images. The learned potential PET-MAD, which knows no charge, relaxed 15 starts, with the guest or its neighbours pushed off each site. r²SCAN relaxed every atom, from each ideal site, keeping each start's symmetry. The plane waves faded out smoothly about a cutoff of 450 eV, with Gaussian smearing of 0.2 eV, and energies are taken to zero width. It was relaxed on 4×4×1 k-points, and its energy is on 7×7×2. The DFT code's search for lower electronic states ran on each final structure, on the coarser mesh, and included magnetic ones. PBEsol and RPBE repeated the main sites as single points on r²SCAN's structures, at 360 and 360 eV. The structures were scaled by 0.997 for PBEsol and 1.027 for RPBE, which brings the pure host to that functional's own volume. There is no spin–orbit coupling, and no vibration or temperature. Neighbours are listed out to 3.08 Å, or to 1.22 times the nearest one's distance if that is more.", "known_errors": "No segregation energy has been checked directly. The changes that they imply in an intrinsic fault's energy missed their check against four measured alloys of Cu and Ag, with 5 to 10% of solute: all fell, as measured, but the median error was 75% (8 mJ/m²), and the three of Cu fell too far. Wider or longer cells, or denser k-meshes, moved the energies of ten substitutional solutes in nonmagnetic elemental metals by 0.005 eV (5%) on average, and at most by 0.02. Larger cells weren't tried in compounds. A search with three times the starts and no symmetry changed one of 13 cases drawn at random, none of them an interstitial, by over 0.01 eV. That was Ni in TiN, by 0.06, which can leave its site in several directions. A metal's expansion is an estimate, corrected by the finer mesh's stress and a guessed stiffness, and can differ by 0.05 Å from its relaxed structure's.", "segregation_energy_on_the_site_nearest_the_fault's_middle_eV": {"r2SCAN": 0.005, "PBEsol": 0.005, "RPBE": 0.003}, "agreement": "Every method is within 0.01 of zero.", "lowest_site_near_the_fault": {"height_ang": -2.07, "segregation_energy_eV": {"r2SCAN": -0.024, "PBEsol": -0.024, "RPBE": -0.019}}, "sites": [{"height_ang": 0.0, "segregation_energy_eV": {"r2SCAN": 0.005, "PBEsol": 0.005, "RPBE": 0.003}, "r2SCAN": {"without_the_guest": {"stacking": "hexagonal", "neighbours_ang": "12 Cu at 2.530", "bader_charge_e": 0.0}, "neighbours_ang": "6 Cu at 2.610, 6 Cu at 2.639", "move_off_the_site_ang": 0.0, "bader_charge_e": 1.56, "segregation_on_the_coarser_mesh_eV": 0.017}}, {"height_ang": -2.07, "segregation_energy_eV": {"r2SCAN": -0.024, "PBEsol": -0.024, "RPBE": -0.019}, "r2SCAN": {"without_the_guest": {"stacking": "cubic", "neighbours_ang": "9 Cu at 2.528, 3 Cu at 2.532", "bader_charge_e": 0.0}, "neighbours_ang": "6 Cu at 2.608, 3 Cu at 2.627, 3 Cu at 2.636", "move_off_the_site_ang": 0.01, "bader_charge_e": 1.55, "segregation_on_the_coarser_mesh_eV": -0.018}}, {"height_ang": -4.13, "segregation_energy_eV": {"r2SCAN": 0.005}, "r2SCAN": {"without_the_guest": {"stacking": "cubic", "neighbours_ang": "12 Cu at 2.528", "bader_charge_e": 0.0}, "neighbours_ang": "6 Cu at 2.608, 6 Cu at 2.631", "move_off_the_site_ang": 0.0, "bader_charge_e": 1.55, "segregation_on_the_coarser_mesh_eV": 0.012}}, {"height_ang": -6.2, "segregation_energy_eV": {"r2SCAN": -0.001}, "r2SCAN": {"without_the_guest": {"stacking": "cubic", "neighbours_ang": "12 Cu at 2.528", "bader_charge_e": 0.0}, "neighbours_ang": "6 Cu at 2.608, 6 Cu at 2.631", "move_off_the_site_ang": 0.0, "bader_charge_e": 1.55, "segregation_on_the_coarser_mesh_eV": 0.008}}, {"height_ang": -8.26, "role": "the reference", "stands_at_eV": 0.0, "r2SCAN": {"without_the_guest": {"stacking": "cubic", "neighbours_ang": "12 Cu at 2.528", "bader_charge_e": 0.0}, "neighbours_ang": "6 Cu at 2.608, 6 Cu at 2.631", "move_off_the_site_ang": 0.0, "bader_charge_e": 1.55}}], "change_in_the_fault's_energy_for_each_percent_of_those_sites_mJ_per_m2": {"about": "It's an estimate for dilute guests spread at random, with no segregation. One part sums the energies on the 5 atomic planes of Cu nearest the fault, and is uncertain by about 0.7, from the reference alone. The other is from the fault's own stress, as each per cent changes the lattice by +0.316%, taken as alike along all axes.", "r2SCAN": -0.5, "its_parts": {"from_the_sites": -1.0, "from_the_lattice": 0.5}}, "relaxation_volume_at_the_reference_from_the_cell's_pressure_r2SCAN_ang3": 10.8, "clean_fault_r2SCAN": {"energy_mJ_per_m2": 24.3, "expansion_along_the_normal_ang": 0.01, "volume_for_each_site_ang3": 11.43}, "perfect_crystal_r2SCAN": {"space_group": "Fm-3m (225)", "unstrained_cell_to_which_the_indices_refer": {"a_ang": 3.576, "b_ang": 3.576, "c_ang": 3.576, "alpha": 90.0, "beta": 90.0, "gamma": 90.0}, "bulk_modulus_at_fixed_shape_and_sites_GPa": 162}, "structures_r2SCAN": {"about": "The atoms are those nearest the guest, in Å from it, with z along the fault's normal.", "cell_ang": [[7.585, -4.379, 0.0], [0.0, 8.759, 0.0], [0.0, 0.0, 33.043]], "at_a_height_of_0.0_ang": ["Hf 0.000 0.000 0.000", "Cu 1.329 2.246 0.000", "Cu 2.609 0.028 0.000", "Cu -1.281 -2.274 0.000", "Cu 1.281 -2.274 0.000", "Cu -2.609 0.028 0.000", "Cu -1.329 2.246 0.000", "Cu -1.307 0.755 -2.164", "Cu -1.307 0.755 2.164", "Cu 0.000 -1.510 -2.164", "Cu 0.000 -1.510 2.164", "Cu 1.307 0.755 -2.164", "Cu 1.307 0.755 2.164", "Cu -2.499 -1.443 -2.068", "Cu -2.499 -1.443 2.068", "Cu 2.499 -1.443 -2.068", "Cu 2.499 -1.443 2.068", "Cu 0.000 2.886 -2.068", "Cu 0.000 2.886 2.068", "Cu -3.773 -2.178 0.000", "Cu 0.000 4.356 0.000", "Cu 3.773 -2.178 0.000", "Cu -2.556 2.928 -2.093", "Cu -2.556 2.928 2.093", "Cu 1.258 -3.678 -2.093", "Cu 1.258 -3.678 2.093", "Cu -1.265 -0.730 -4.183", "Cu -1.265 -0.730 4.183", "Cu 0.000 1.461 -4.183", "Cu 0.000 1.461 4.183"], "at_the_reference": ["Hf 0.000 0.000 0.000", "Cu 1.304 2.259 0.000", "Cu 2.608 0.000 0.000", "Cu -1.304 -2.259 0.000", "Cu 1.304 -2.259 0.000", "Cu -2.608 0.000 0.000", "Cu -1.304 2.259 0.000", "Cu 1.308 0.755 -2.154", "Cu -1.308 -0.755 2.154", "Cu 1.308 -0.755 2.154", "Cu 0.000 -1.511 -2.154", "Cu 0.000 1.511 2.154", "Cu -1.308 0.755 -2.154", "Cu 2.509 1.448 2.073", "Cu -2.509 -1.448 -2.073", "Cu 0.000 -2.897 2.073", "Cu 2.509 -1.448 -2.073", "Cu -2.509 1.448 2.073", "Cu 0.000 2.897 -2.073", "Cu 3.793 2.190 0.000", "Cu 0.000 4.379 0.000", "Cu 3.793 -2.190 0.000", "Cu 2.550 -2.929 2.087", "Cu 1.261 -3.672 -2.087", "Cu -1.261 3.672 2.087", "Cu -2.550 2.929 -2.087", "Cu 1.264 0.730 4.174", "Cu -1.264 -0.730 -4.174", "Cu 0.000 -1.460 4.174", "Cu 1.264 -0.730 -4.174"]}, "run_times": ["r²SCAN relaxation of the perfect crystal, in the DFT code (1 atoms): 12 s on 8 vCPUs (AMD EPYC).", "r²SCAN relaxation of a fault, with single points of it and of the perfect crystal, in the DFT code, in which at least one calculation stopped for want of memory (16 atoms): 551 s on 16 vCPUs (AMD EPYC).", "a search of a guest's sites and forms on the learned potential PET-MAD (192 atoms): 63 s on 16 vCPUs (Intel Xeon).", "r²SCAN runs of the wide cell without a guest, in the DFT code, 2 runs (192 atoms): 77 to 359 s each on 16 vCPUs (AMD EPYC).", "r²SCAN relaxation and single point of a guest at one site, in the DFT code, 5 runs (192 atoms): 1,661 to 2,960 s each on 16 vCPUs (AMD EPYC).", "PBEsol search for the perfect crystal's volume, in the DFT code (1 atoms): 4 s on 8 vCPUs (AMD EPYC).", "PBEsol single points on r²SCAN's structures, in the DFT code, 3 runs (192 atoms): 558 to 982 s each on 16 vCPUs (AMD EPYC).", "RPBE search for the perfect crystal's volume, in the DFT code (1 atoms): 6 s on 8 vCPUs (AMD EPYC).", "RPBE single points on r²SCAN's structures, in the DFT code, 3 runs (192 atoms): 372 to 553 s each on 16 vCPUs (AMD EPYC)."]}